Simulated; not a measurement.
{"formula": "LiTlZnSe2", "space_group": "C2/m", "property": "refractive index and optical absorption", "method": {"name": "r²SCAN by independent particles, moved to HSE06's gap, without excitons, local fields, phonons or spin–orbit coupling", "program": "dft", "known_error": "In our tests on 54 crystals with direct gaps over 1.2 eV, it missed the refractive index measured below the gap by 3% on average, while Abbe numbers were about a quarter too high, and absorption near the edge was often only half the measured."}, "notes": ["If p, d or f levels of Tl form a band edge, spin–orbit coupling mixes them, which can brighten a weak or forbidden transition, though not one that parity forbids, and can shrink the spread between polarisations.", "The onsets share the error of HSE06's gap. In our tests on 150 semiconductors to which it gave 1 to 4 eV, HSE06 missed the measured gap by 0.3 eV on average, and was up to about 1 eV too narrow in ionic ones.", "Coordinates of k are in the reciprocal axes of the conventional cell.", "The remaining notes are on the crystal's structure and ground state.", "The gap in r²SCAN is typically 20 to 30% too narrow, by our tests.", "With spin–orbit coupling a gap in r²SCAN is usually too narrow, so it needn't be nearer the real one than the gap without."], "caution": "Some of these results are doubtful; see the notes after them.", "structure": {"cell": {"a": 13.571, "b": 4.16, "c": 10.59, "beta": 126.17}, "sites": [["Li", "4i", 0.1434, 0, 0.4246], ["Tl", "4i", 0.3296, 0, 0.8732], ["Zn", "4i", 0.4534, 0, 0.3195], ["Se", "4i", 0.0751, 0, 0.828], ["Se", "4i", 0.3331, 0, 0.4259]], "relaxed_in": "r²SCAN", "starting_structure": "a calculated one from the Alexandria database"}, "values": {"refractive_index_at_long_wavelengths": 2.62, "electronic_permittivity": 6.87, "refractive_index_at_589_nm": 2.91, "refractive_index_at_589_nm_by_polarisation": {"at 4° from a": 2.8, "along b": 2.86, "nearly perpendicular to the ab plane": 3.06}, "birefringence_at_long_wavelengths": 0.162, "birefringence_at_589_nm": 0.259, "abbe_number": null, "onset_of_direct_absorption_at_1_per_μm_eV": 2.45, "onset_above_band_gap_eV": 0.32, "onset_of_direct_absorption_at_10_per_μm_eV": 3.04, "direct_absorption_at_589_nm_per_μm": 0, "efficiency_of_an_ideal_solar_cell_0.5_μm_thick_by_direct_absorption_percent": 12.8}, "ground_state": {"method": "r²SCAN", "program": "dft", "energy_above_hull_meV_per_atom": 24, "magnetic_order": "none"}, "notes_on_the_results": {"notes": ["Every transition is moved up by 0.29 eV, which makes the least direct gap 2.26 eV, as in HSE06. The band gap in HSE06 is 2.13 eV, and without phonons nothing is absorbed between the two.", "The transition across r²SCAN's least direct gap, at a point near k = (0.99, 0, −0.1), is weak: its Kane energy 2|p|²/m is 0.61 eV, as a mean over polarisations. The first transition at that point whose mean Kane energy is 1 eV or more lies 0.38 eV higher.", "Some polarisation reaches 1 per μm at 2.32 eV, and at 2.74 eV all of them do, a spread of 0.42 eV. The first polarisation lies at 61° from a and the last along b, 90° apart.", "Up to 9 eV, the mean ε₂, smoothed by 0.1 eV, has a peak of 12 at 4.3 eV.", "The mean index rises by 0.3110 from 656 to 486 nm, for an Abbe number of 6.1, which doesn't count, since the crystal absorbs at or near those wavelengths.", "Sunlight (AM1.5G) offers 12.0 mA/cm² above the band gap of 2.13 eV, of which a film 500 nm thick on a mirror, with no reflection at its front, absorbs 7.6 by direct transitions. With only the radiative loss of a perfect absorber with that gap, a film's efficiency would be 12.8%.", "Spin–orbit coupling, which is left out, narrows the least direct gap by 0.14 eV, and may move the onsets by as much."]}, "run_times": {"this_property": ["HSE06 single point with band energies (10 atoms, 54 k-points, bands at 9 k-points): 29 s on 16 vCPUs (Intel Xeon).", "r²SCAN single point with independent-particle optics (10 atoms, 81 k-points, 105 bands, k·p interpolation between the k-points): 40 s on 4 vCPUs (AMD EPYC).", "r²SCAN single point with independent-particle optics (10 atoms, 81 k-points, 1 k-point for the optics, 18 empty bands): 12 s on 4 vCPUs (AMD EPYC).", "Together these used 11 vCPU-minutes."]}}